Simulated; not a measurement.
{"formula": "CrF4", "space_group": "I4_1md", "property": "Bader charges", "method": {"name": "r²SCAN+U (U = 1 eV on Cr), with Bader's analysis of the density", "program": "our DFT code", "known_error": "In our tests on over 100 crystals, our DFT code's and VASP's mean charges of an element differed by 0.01 e in the median, and by about 0.3 e at most, in perchlorates, where our DFT code's match a calculation with all the electrons."}, "notes": ["Sites are numbered by element in the order of the structure's list, and are given only where an element's atoms differ by 0.05 e or more.", "A Bader charge is not an oxidation state: in a salt it's usually smaller, and in an alloy it also counts how the atoms share the space.", "Our own script averages the atoms' charges, and gives any maximum of the density on a bond between two like atoms of a non-metal or metalloid to those atoms.", "The remaining notes are on the crystal's structure and ground state.", "In our tests on five chlorides and bromides, the gap in r²SCAN with a U was up to 1.5 eV too narrow. We have tested no fluoride, whose gap may be several eV too narrow.", "r²SCAN+U can choose the wrong magnetic order, or give one to a crystal that really has none."], "caution": "The crystal's structure or ground state is in some doubt; see the notes after the results.", "structure": {"cell": {"a": 6.328, "c": 5.967}, "sites": [["Cr", "4a", 0, 0, 0], ["F", "8b", 0, 0.1975, 0.2465], ["F", "8b", 0, 0.2071, 0.8168]], "relaxed_in": "r²SCAN+U (U = 1 eV on Cr)", "starting_structure": "a calculated one from the Open Quantum Materials Database"}, "values": {"mean_charges_e": {"Cr": 2.32, "F": -0.58}, "charges_of_unlike_sites_e": {"F1": -0.66, "F2": -0.5}, "mean_basin_volumes_Å3": {"Cr": 6.5, "F": 13.3}}, "ground_state": {"method": "r²SCAN+U", "program": "our DFT code", "energy_above_hull_meV_per_atom": 12, "magnetic_order": "antiferromagnetic"}, "notes_on_the_results": {"notes": ["The remaining notes are on the crystal's structure and ground state.", "The crystal's relaxation began in space group Fdd2 with 10 atoms in the primitive cell, and ended within 0.03 Å of the higher symmetry of space group I4_1md.", "The crystal lies 12 meV per atom above another structure of this formula, a measured one (COD 1535142) in space group C2/c."]}, "run_times": {"this_property": ["Our DFT code, r²SCAN+U single point with Bader charges (10 atoms, 7×7×7 k-mesh, spin-polarised): 33 s on 16 vCPUs (Intel Xeon)."]}}